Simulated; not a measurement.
{"formula": "SrY2TiN4", "space_group": "Cmcm", "property": "elastic stiffness", "method": {"name": "r²SCAN, from the stresses under strains of about 1% with the atoms relaxed, at 0 K", "program": "dft", "known_error": "In our tests of r²SCAN on semiconductors and insulators without moments, the bulk modulus was typically 6% from the measured one (167 crystals), and the shear modulus 4%, mostly too high (57)."}, "notes": ["The constants are the independent ones, in Voigt's notation, with x along a and y in the plane of a and b.", "The first three moduli are a polycrystal's, as Hill's means of Reuss's and Voigt's bounds, and they give the sound speeds and the Debye temperature. The hydrostatic bulk modulus is a single crystal's, in the limit of zero pressure. The minimum conductivity is Cahill's estimate of what vibrations alone would carry in the same solid fully disordered, at high temperature, and isn't the crystal's.", "An elastically stable crystal can still have unstable vibrations.", "The remaining notes are on the crystal's structure and ground state.", "The gap in r²SCAN is typically 20 to 30% too narrow, by our tests."], "structure": {"cell": {"a": 3.462, "b": 11.939, "c": 11.866}, "sites": [["Sr", "4c", 0, 0.1016, 0.25], ["Y", "8f", 0, 0.3708, 0.0381], ["Ti", "4c", 0, 0.8324, 0.25], ["N", "4a", 0, 0, 0], ["N", "4c", 0, 0.4155, 0.25], ["N", "8f", 0, 0.2576, 0.6214]], "relaxed_in": "r²SCAN", "starting_structure": "a calculated one from the Alexandria database"}, "values": {"bulk_modulus_GPa": 133, "shear_modulus_GPa": 71.9, "young_modulus_GPa": 183, "poisson_ratio": 0.27, "elastically_stable": true, "elastic_constants_GPa": {"C11": 262, "C12": 65.7, "C13": 82.5, "C22": 254, "C23": 63.9, "C33": 253, "C44": 37.9, "C55": 93.3, "C66": 64.9}, "density_g_per_cm3": 5.0, "hydrostatic_bulk_modulus_GPa": 132, "bulk_modulus_bounds_GPa": [132, 133], "shear_modulus_bounds_GPa": [67.4, 76.4], "universal_anisotropy_index": 0.66, "bulk_over_shear_modulus": 1.84, "young_moduli_along_x_y_z_GPa": [227, 230, 219], "linear_compressibilities_along_x_y_z_per_TPa": [2.35, 2.7, 2.5], "longitudinal_sound_speed_km_per_s": 6.76, "transverse_sound_speed_km_per_s": 3.79, "mean_sound_speed_km_per_s": 4.22, "debye_temperature_K": 506, "minimum_lattice_thermal_conductivity_W_per_m_K": 1.3}, "ground_state": {"method": "r²SCAN", "program": "dft", "energy_above_hull_meV_per_atom": 83, "magnetic_order": "none"}, "run_times": {"this_property": ["r²SCAN relaxation in a fixed cell for the elastic constants, 7 runs (16 atoms, 80 k-points): from 11 s (2 steps) to 17 s (5 steps) on 16 vCPUs (AMD EPYC), summing to 1.8 min."]}}